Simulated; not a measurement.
{"material": "amorphous SiO₂/largely crystalline HfO₂ with an oxide layer of 50% Pa and 50% Ta, at 3.6×10¹⁴ cations/cm²", "family": "thinner and thicker dipole layers between amorphous silica and largely crystalline hafnia", "design": {"dopant": "Ta", "codopant": "Pa", "share": 50, "cations": 4}, "added_cations_1e14_per_cm2": {"Pa": 1.81, "Ta": 1.81}, "method": "Learned potentials made this structure. NEP89 quenched the two films, and PET-MAD relaxed them, and then, with every mass set to 25 u, melted the middle of the stack at 5000 K, held it at 3200 K for 4.5 ps, cooled it to 1400 K in 9 ps and then to 100 K, and relaxed it. r²SCAN at 500 eV (PAW, Γ point, dipole correction) then relaxed it for up to 12 steps, towards 0.12 eV/Å. Atoms tagged 0 stayed where the potentials put them, and those tagged 2 moved as one body. The undoped stacks' and crystalline oxides' values were calculated beforehand in the DFT code, with the same PAW files. A threshold shift is the vacuum step of a blank, which is the same stack with a layer of HfO₂, less this stack's. The blank's layer has as many cations as this one. What HSE06 adds to the blank is taken from a blank with eight. No cell was tested for whether bonds still join the silica to the hafnia.", "check_against_measurements": "At this dose the method failed its check. With La, Al and Y, mean shifts from the blank were 0.165 V off, where predicting no shift gives 0.166, though the three came out in the measured order. From the stack with no layer, which wasn't the check's zero, they were 0.05 V off. The measured values were interpolated or scaled from other doses, and the other elements and quantities are unchecked at this one. No measured shift was compared for Pa. Measured with Ta alone, in other stacks: about +0.1 V from a cap of unknown dose (Sato et al., VLSI Symposium 2008).", "limits": "There is no silicon channel, gate metal or fixed charge, and the layer was put at the interface by hand. The potentials have no explicit long-range electrostatics. PET-MAD's energies favour large dipoles more than r²SCAN's do, so it probably exaggerates differences between layers. The slab's free faces can set its gap. The melt's height is fixed by an assumed volume for each oxide, which the added thickness mostly repeats.", "note": "This is one small glass. Its step scatters from glass to glass by 0.6 to 1.2 V, depending on the layer, so only the mean of many is a prediction. A state's shares are as the DFT code divides it among the atoms, and another division would give other shares.", "zero_of_the_shifts": "The blank only adds HfO₂ to HfO₂, which should shift nothing, yet its vacuum step lies 0.21 ± 0.05 V from that of the stack with no layer, for an unknown cause. So the zero of these shifts is unsure by about that much, and those from the blank were mostly more negative than the measured ones.", "threshold_shift_of_all_cells_V": {"mean": -0.216, "standard_error": 0.064, "cells": 125, "mean_from_the_stack_with_no_layer": -0.003}, "r2SCAN": {"vacuum_step_hafnia_less_silica_eV": 0.027, "slab_gap_eV": 1.199, "highest_filled_state_shares": {"O": 0.95, "Si": 0.0, "Hf": 0.05, "Pa": 0.0, "Ta": 0.0}, "lowest_empty_state_shares": {"O": 0.1, "Si": 0.0, "Hf": 0.0, "Pa": 0.9, "Ta": 0.0}, "threshold_shift_V": -1.906, "largest_force_left_eV_per_angstrom": 0.082, "dopants": {"Pa": {"effective_coordination_number": 4.75, "oxygen_bond_angstrom": 2.151, "share_of_its_oxygens_on_Si": 0.22, "share_of_its_oxygens_on_Hf": 0.78}, "Ta": {"effective_coordination_number": 5.22, "oxygen_bond_angstrom": 1.944, "share_of_its_oxygens_on_Si": 0.0, "share_of_its_oxygens_on_Hf": 0.91}}, "Si_O_Si_bridges": 46, "oxygens_on_one_Si": 4, "O_O_bonds": 0}, "structure_from_the_learned_potentials": {"cell_angstrom": [10.5, 10.5, 28.0], "elements": "O Si Si O O Si Si O O Si O O O O O O Si Si O O O O O Si O O O O O Si O O Si Si Si O O O O O Si O Si O O Si O Si O O O O O O Si Si Si O Si O Si O O O O O Si Si Si O O O O O Hf O O O O O Hf O Hf O Hf O O O O Hf O O O O O Hf O Hf Hf O Hf O O Hf Hf O O O O Hf O O Hf O O Hf Hf O Hf Hf O Hf Hf O O O Hf O O O O Hf O Hf O O Hf Hf O O O O O O Pa Ta O O O O O O Ta O O O Pa O", "tags": "10001001011011011111001100001111101001110010110010011001110010110010011122221221212122121122222112222121121211221221121211111121211221122211111111111111111111", "positions_angstrom": [[1.254, 3.368, 10.704], [0.858, 0.258, 6.53], [0.683, 7.931, 6.182], [0.767, 7.976, 7.812], [6.871, 2.132, 13.162], [5.648, 7.048, 6.437], [1.409, 3.101, 6.595], [4.402, 5.573, 12.176], [6.904, 7.275, 5.384], [3.287, 1.13, 11.615], [0.452, 8.728, 12.118], [8.52, 2.298, 8.058], [4.846, 1.428, 11.639], [6.632, 10.209, 12.118], [2.857, 6.079, 7.902], [2.692, 7.502, 12.358], [2.821, 5.92, 11.992], [6.432, 1.327, 11.866], [8.41, 8.623, 11.366], [2.011, 8.738, 10.011], [10.346, 3.455, 6.337], [1.143, 9.414, 5.648], [1.908, 4.807, 12.776], [9.744, 9.537, 11.345], [4.306, 6.373, 5.781], [8.108, 4.556, 6.836], [7.948, 8.412, 7.469], [8.141, 2.042, 5.584], [9.589, 0.434, 12.163], [7.895, 2.8, 9.518], [8.435, 2.948, 16.768], [2.37, 5.903, 10.435], [5.571, 6.195, 11.221], [8.178, 8.204, 5.848], [6.837, 8.974, 11.078], [1.36, 10.481, 8.053], [1.685, 6.778, 5.654], [2.819, 1.423, 10.081], [6.527, 9.364, 9.522], [9.462, 5.879, 11.866], [8.206, 0.493, 6.138], [6.148, 6.028, 7.585], [10.124, 1.255, 13.502], [6.993, 0.261, 7.233], [9.708, 4.998, 15.018], [2.042, 8.779, 11.633], [1.627, 2.932, 8.182], [8.802, 3.104, 6.661], [10.116, 9.669, 9.778], [5.395, 8.51, 7.166], [6.852, 3.969, 9.087], [8.882, 3.679, 10.49], [4.873, 6.178, 9.746], [9.749, 0.4, 6.652], [2.838, 5.842, 6.308], [2.336, 2.89, 9.593], [8.457, 5.249, 10.77], [6.942, 5.378, 11.406], [6.639, 9.308, 7.901], [1.596, 1.596, 5.962], [1.417, 3.309, 12.314], [2.412, 4.269, 6.022], [5.889, 7.759, 11.524], [7.198, 1.67, 10.443], [9.667, 7.594, 5.659], [8.064, 9.692, 5.143], [3.459, 5.525, 9.298], [0.899, 9.18, 8.903], [7.376, 5.182, 8.153], [8.353, 5.952, 9.252], [0.076, 2.767, 13.056], [3.599, 3.905, 9.408], [4.512, 6.536, 21.045], [4.182, 8.286, 22.856], [3.034, 10.036, 22.43], [6.991, 4.786, 22.81], [5.747, 1.553, 18.868], [9.435, 8.289, 22.854], [7.034, 10.039, 20.851], [8.386, 4.756, 18.746], [0.37, 1.286, 21.324], [1.303, 6.772, 14.435], [5.626, 4.785, 21.332], [3.05, 7.378, 17.526], [3.036, 3.036, 22.428], [1.739, 4.791, 22.806], [6.266, 8.573, 16.089], [7.04, 6.53, 20.849], [5.842, 4.686, 19.18], [10.022, 8.512, 17.553], [4.51, 3.036, 21.037], [4.508, 10.039, 21.046], [9.761, 6.54, 21.041], [1.737, 1.286, 22.796], [9.434, 4.791, 22.857], [2.084, 0.008, 15.633], [3.508, 2.664, 17.892], [8.29, 6.536, 22.434], [5.625, 1.288, 21.335], [9.432, 1.282, 22.852], [8.288, 3.037, 22.439], [0.856, 0.467, 14.164], [1.784, 3.04, 20.844], [1.751, 3.159, 18.765], [7.231, 2.992, 18.713], [7.04, 3.037, 20.852], [3.039, 4.914, 19.055], [9.76, 3.04, 21.048], [0.705, 8.212, 19.158], [9.651, 4.824, 17.137], [9.754, 10.036, 21.035], [6.993, 8.286, 22.802], [7.198, 2.716, 15.096], [1.784, 10.033, 20.843], [1.789, 6.536, 20.844], [7.182, 6.458, 18.657], [6.475, 6.349, 15.278], [4.179, 1.291, 22.856], [4.41, 4.579, 17.672], [3.036, 6.535, 22.432], [0.692, 10.314, 17.042], [9.856, 1.417, 17.617], [4.802, 8.39, 17.518], [2.948, 8.784, 15.456], [0.331, 6.593, 17.152], [0.497, 4.815, 19.085], [0.375, 4.79, 21.329], [7.656, 7.477, 14.051], [1.741, 8.288, 22.801], [8.899, 1.257, 14.605], [3.517, 1.336, 15.69], [8.288, 10.036, 22.432], [6.99, 1.29, 22.811], [1.688, 6.484, 18.777], [5.734, 8.029, 19.144], [4.181, 4.782, 22.851], [0.374, 8.29, 21.326], [5.622, 8.287, 21.332], [2.938, 5.1, 16.338], [8.58, 1.63, 19.032], [8.513, 7.9, 18.573], [0.694, 1.503, 19.148], [6.329, 0.907, 15.809], [2.846, 10.124, 12.059], [9.735, 6.648, 13.907], [4.827, 1.388, 17.132], [0.465, 3.125, 17.134], [9.624, 8.474, 15.382], [4.477, 6.671, 14.721], [2.579, 2.206, 12.604], [5.823, 3.216, 16.804], [5.525, 6.291, 17.178], [2.826, 6.812, 15.518], [8.636, 10.194, 17.028], [6.765, 4.559, 14.593], [4.134, 10.222, 17.682], [7.827, 9.683, 15.223], [8.001, 6.118, 16.649]]}, "structure_after_r2SCAN": {"cell_angstrom": [10.5, 10.5, 28.0], "elements": "O Si Si O O Si Si O O Si O O O O O O Si Si O O O O O Si O O O O O Si O O Si Si Si O O O O O Si O Si O O Si O Si O O O O O O Si Si Si O Si O Si O O O O O Si Si Si O O O O O Hf O O O O O Hf O Hf O Hf O O O O Hf O O O O O Hf O Hf Hf O Hf O O Hf Hf O O O O Hf O O Hf O O Hf Hf O Hf Hf O Hf Hf O O O Hf O O O O Hf O Hf O O Hf Hf O O O O O O Pa Ta O O O O O O Ta O O O Pa O", "tags": "10001001011011011111001100001111101001110010110010011001110010110010011122221221212122121122222112222121121211221221121211111121211221122211111111111111111111", "positions_angstrom": [[1.255, 3.427, 10.703], [0.858, 0.258, 6.53], [0.683, 7.931, 6.182], [0.767, 7.976, 7.812], [6.833, 2.233, 13.039], [5.648, 7.048, 6.437], [1.409, 3.101, 6.595], [4.409, 5.604, 12.131], [6.904, 7.275, 5.384], [3.266, 1.152, 11.586], [0.443, 8.821, 12.095], [8.52, 2.298, 8.058], [4.83, 1.432, 11.533], [6.614, 10.25, 12.12], [2.857, 6.079, 7.902], [2.676, 7.533, 12.346], [2.825, 5.953, 11.979], [6.407, 1.363, 11.787], [8.408, 8.679, 11.367], [2.009, 8.748, 10.007], [10.346, 3.455, 6.337], [1.143, 9.414, 5.648], [1.961, 4.833, 12.788], [9.739, 9.604, 11.318], [4.306, 6.373, 5.781], [8.108, 4.556, 6.836], [7.948, 8.412, 7.469], [8.141, 2.042, 5.584], [9.541, 0.51, 12.108], [7.91, 2.814, 9.512], [8.173, 3.145, 16.578], [2.369, 5.935, 10.426], [5.567, 6.224, 11.178], [8.178, 8.204, 5.848], [6.834, 9.005, 11.076], [1.36, 10.481, 8.053], [1.685, 6.778, 5.654], [2.762, 1.432, 10.065], [6.534, 9.39, 9.518], [9.423, 5.966, 11.836], [8.206, 0.493, 6.138], [6.148, 6.028, 7.585], [10.066, 1.337, 13.458], [6.993, 0.261, 7.233], [9.451, 5.018, 14.846], [2.027, 8.817, 11.63], [1.627, 2.932, 8.182], [8.802, 3.104, 6.661], [10.102, 9.69, 9.747], [5.395, 8.51, 7.166], [6.852, 3.969, 9.087], [8.879, 3.704, 10.489], [4.87, 6.207, 9.708], [9.749, 0.4, 6.652], [2.838, 5.842, 6.308], [2.322, 2.915, 9.597], [8.459, 5.282, 10.746], [6.933, 5.404, 11.359], [6.639, 9.308, 7.901], [1.596, 1.596, 5.962], [1.433, 3.355, 12.315], [2.412, 4.269, 6.022], [5.876, 7.791, 11.486], [7.212, 1.656, 10.389], [9.667, 7.594, 5.659], [8.064, 9.692, 5.143], [3.454, 5.536, 9.299], [0.899, 9.18, 8.903], [7.376, 5.182, 8.153], [8.358, 5.963, 9.224], [0.068, 2.831, 13.02], [3.597, 3.918, 9.415], [4.185, 6.73, 20.818], [3.855, 8.479, 22.629], [2.707, 10.23, 22.203], [6.664, 4.98, 22.583], [5.442, 1.703, 18.651], [9.108, 8.482, 22.626], [6.707, 10.233, 20.624], [8.054, 4.943, 18.51], [0.043, 1.48, 21.097], [0.993, 6.887, 14.229], [5.3, 4.979, 21.105], [2.778, 7.486, 17.313], [2.71, 3.229, 22.201], [1.412, 4.985, 22.579], [5.982, 8.777, 15.883], [6.713, 6.724, 20.622], [5.52, 4.878, 18.964], [9.717, 8.678, 17.324], [4.183, 3.23, 20.81], [4.181, 10.232, 20.819], [9.434, 6.733, 20.814], [1.41, 1.48, 22.569], [9.107, 4.985, 22.63], [1.964, 0.143, 15.629], [3.236, 2.849, 17.695], [7.963, 6.73, 22.206], [5.298, 1.482, 21.108], [9.105, 1.476, 22.625], [7.961, 3.231, 22.212], [0.795, 0.54, 14.1], [1.457, 3.234, 20.617], [1.459, 3.334, 18.552], [6.938, 3.16, 18.534], [6.713, 3.23, 20.625], [2.722, 5.094, 18.82], [9.433, 3.234, 20.821], [0.39, 8.387, 18.916], [9.386, 4.972, 16.954], [9.427, 10.23, 20.808], [6.666, 8.479, 22.575], [6.982, 2.956, 14.943], [1.457, 10.227, 20.616], [1.462, 6.729, 20.617], [6.878, 6.655, 18.476], [6.194, 6.549, 15.084], [3.852, 1.484, 22.629], [4.114, 4.769, 17.47], [2.709, 6.729, 22.204], [0.409, 10.454, 16.873], [9.577, 1.572, 17.379], [4.491, 8.567, 17.275], [2.724, 8.903, 15.269], [0.05, 6.774, 16.886], [0.178, 5.0, 18.836], [0.048, 4.984, 21.102], [7.389, 7.681, 13.882], [1.414, 8.482, 22.574], [8.822, 1.371, 14.536], [3.293, 1.587, 15.454], [7.961, 10.229, 22.205], [6.664, 1.484, 22.584], [1.375, 6.664, 18.564], [5.401, 8.238, 18.905], [3.854, 4.976, 22.624], [0.047, 8.483, 21.098], [5.296, 8.481, 21.105], [2.66, 5.236, 16.097], [8.276, 1.787, 18.776], [8.208, 8.067, 18.351], [0.392, 1.685, 18.914], [6.101, 1.114, 15.6], [2.858, 10.147, 12.043], [9.43, 6.77, 13.899], [4.561, 1.597, 16.906], [0.2, 3.283, 16.913], [9.33, 8.692, 15.138], [4.204, 6.813, 14.537], [2.595, 2.246, 12.571], [5.557, 3.401, 16.608], [5.276, 6.479, 16.972], [2.539, 6.939, 15.303], [8.324, 10.332, 16.804], [6.464, 4.751, 14.398], [3.741, 10.406, 17.345], [7.518, 9.898, 14.995], [7.786, 6.323, 16.364]]}, "run_times": ["melt and quench of 2 cells with the learned potential PET-MAD, 64 runs (158 atoms): 1,996 to 6,061 s each on 4 vCPUs (AMD EPYC, Intel Xeon).", "r²SCAN relaxation, 128 runs (158 atoms): 222 to 3,724 s each on 16 vCPUs (AMD EPYC, Intel Xeon).", "HSE06 single point, 4 runs (158 atoms): 370 to 707 s each on 16 vCPUs (AMD EPYC, Intel Xeon)."]}